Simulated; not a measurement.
{"formula": "MnIF", "space_group": "P2_1/c", "property": "Bader charges", "method": {"name": "r²SCAN+U+rVV10 (U = 1.7 eV on Mn), with Bader's analysis of the density", "program": "our DFT code", "known_error": "In our tests on over 100 crystals, our DFT code's and VASP's mean charges of an element differed by 0.01 e in the median, and by about 0.3 e at most, in perchlorates, where our DFT code's match a calculation with all the electrons."}, "notes": ["A Bader charge is not an oxidation state: in a salt it's usually smaller, and in an alloy it also counts how the atoms share the space.", "Our own script averages the atoms' charges, and gives any maximum of the density on a bond between two like atoms of a non-metal or metalloid to those atoms.", "The values leave out spin–orbit coupling.", "The remaining notes are on the crystal's structure and ground state.", "In our tests on five chlorides and bromides, the gap in r²SCAN with a U was up to 1.5 eV too narrow. We have tested no fluoride, whose gap may be several eV too narrow.", "With spin–orbit coupling a gap in r²SCAN+U+rVV10 is usually too narrow, so it needn't be nearer the real one than the gap without.", "r²SCAN+U+rVV10 can choose the wrong magnetic order, or give one to a crystal that really has none."], "caution": "The crystal's structure or ground state is in some doubt; see the notes after the results.", "structure": {"cell": {"a": 6.755, "b": 7.125, "c": 6.333, "beta": 110.11}, "sites": [["Mn", "4e", 0.02, 0.1347, 0.228], ["I", "4e", 0.3095, 0.0752, 0.6817], ["F", "4e", 0.097, 0.6366, 0.6301]], "relaxed_in": "r²SCAN+U+rVV10 (U = 1.7 eV on Mn)", "starting_structure": "a calculated one from the Alexandria database"}, "values": {"mean_charges_e": {"Mn": 1.45, "I": -0.6, "F": -0.85}, "mean_basin_volumes_Å3": {"Mn": 12.1, "I": 44.7, "F": 14.7}}, "ground_state": {"method": "r²SCAN+U+rVV10", "program": "our DFT code", "energy_above_hull_meV_per_atom": 53, "magnetic_order": "antiferromagnetic"}, "notes_on_the_results": {"notes": ["The remaining notes are on the crystal's structure and ground state.", "The ground state's band edges weren't searched for again with spin–orbit coupling, so its gap with that may be too wide."]}, "run_times": {"this_property": ["Our DFT code, r²SCAN+U+rVV10 single point with Bader charges (24 atoms, 72 k-points, spin-polarised): 1.9 min on 16 vCPUs (Intel Xeon)."]}}